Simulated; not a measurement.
{"formula": "Ba4Cu3Ag", "space_group": "Pmm2", "property": "plasma frequency and Fermi velocity", "method": {"name": "r²SCAN", "program": "The DFT code and BoltzTraP2 26.3.1", "known_error": "In our tests on 28 metals, its plasma frequencies missed the measured ones by 13% in the median and were mostly too high, most of all in the magnets Fe and FeSn, at 1.7 and 2.6 times the measured."}, "notes": ["BoltzTraP2 interpolated the bands from 6293 irreducible k-points. The sums over the Fermi surface are at 300 K, without spin–orbit coupling. The plasma frequency is Drude's, unscreened. All electrons are taken to have one mean free path λ, which isn't calculated. Correlations that make electrons heavier are left out."], "values": {"plasma_frequency_eV": 3.09, "rms_fermi_velocity_1e5_m_per_s": 4.15, "resistivity_times_mean_free_path_1e-16_ohm_m2": 23.2, "lowest_plasma_frequency_eV": 2.64, "highest_plasma_frequency_eV": 3.5, "resistivity_times_mean_free_path_along_best_axis_1e-16_ohm_m2": 19.2, "resistivity_times_mean_free_path_along_worst_axis_1e-16_ohm_m2": 29.1}, "structure": {"cell": {"a": 4.574, "b": 4.542, "c": 13.356}, "sites": [["Ba", "1a", 0, 0, 0], ["Ba", "1b", 0, 0.5, 0.4971], ["Ba", "1c", 0.5, 0, 0.728], ["Ba", "1d", 0.5, 0.5, 0.2351], ["Cu", "1a", 0, 0, 0.3265], ["Cu", "1b", 0, 0.5, 0.8118], ["Cu", "1c", 0.5, 0, 0.4063], ["Ag", "1d", 0.5, 0.5, 0.9171]], "relaxed_in": "r²SCAN", "starting_structure": "a calculated one from the Alexandria database"}, "ground_state": {"method": "r²SCAN", "program": "dft", "energy_above_hull_meV_per_atom": 56, "magnetic_order": "none"}, "notes_on_the_results": {"notes": ["The plasma frequency is 3.50 eV along a, 3.08 along b and 2.64 along c, with a root mean square of 3.09. On their own k-mesh, these sums have 0.74 states per eV and atom at the Fermi level.", "The resistivity times λ is 19.2 × 10⁻¹⁶ Ω m² along a, 23.2 along b and 29.1 along c, with a harmonic mean of 23.2."]}, "run_times": {"this_property": ["r²SCAN single point with band energies (8 atoms, 144 k-points, bands at 60 k-points): 39 s on 4 vCPUs (AMD EPYC).", "r²SCAN single point with band energies, 15 runs (8 atoms, 144 k-points): from 20 s (bands at 144 k-points) to 78 s (bands at 1,258 k-points) on 16 vCPUs (AMD EPYC), summing to 14 min.", "BoltzTraP2, band interpolation and Boltzmann transport, 5 runs (8 atoms): from 3 s (5 bands, 60 irreducible k-points) to 29 s (8 bands, 2,310 irreducible k-points) on 4 vCPUs, summing to 45 s.", "BoltzTraP2, band interpolation and Boltzmann transport (8 atoms, 8 bands, 6,293 irreducible k-points): 2.4 min on 32 vCPUs (AMD EPYC).", "Together these used 5.0 vCPU-hours."]}}